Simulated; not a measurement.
{"formula": "Ti3FeCo2", "space_group": "P4/mmm", "property": "magnetic moments under pressure", "method": {"name": "r²SCAN, from cells of slightly less and more volume with the shape and atoms relaxed, at 0 K", "program": "dft", "known_error": "In our tests of r²SCAN on three strongly magnetic metals, the net moment's fall with pressure was within 12% of the measured one in two of them, but three times too small in YFe₂, and in 29 crystals whose d ln m/d ln V was 1 or more, another meta-GGA found no magnetic order in half, and typically differed by a factor of two in the rest."}, "notes": ["The remaining notes are on the crystal's structure and ground state.", "r²SCAN puts the magnetic metals Cr, Fe and Co too low in energy beside many of their compounds, so one that has been made can seem unstable, most of all where that element is among its competing phases.", "r²SCAN can give a metal moments that are too large, or that the real one lacks, and can choose the wrong order."], "values": {"log_moment_slope_with_log_volume": 2.98, "hydrostatic_bulk_modulus_GPa": 149}, "structure": {"cell": {"a": 2.983, "c": 8.969}, "sites": [["Ti", "1a", 0, 0, 0], ["Ti", "2g", 0, 0, 0.3365], ["Fe", "1d", 0.5, 0.5, 0.5], ["Co", "2h", 0.5, 0.5, 0.1651]], "relaxed_in": "r²SCAN", "starting_structure": "a calculated one from the Alexandria database"}, "ground_state": {"method": "r²SCAN", "program": "dft", "energy_above_hull_meV_per_atom": 2, "magnetic_order": "ferrimagnetic"}, "notes_on_the_results": {"notes": ["With 2% less and more volume (steps of 0.02 in ln V), and the shape and atoms relaxed, in the same magnetic order, the pressure changes by +3.10 and −2.86 GPa, which is a bulk modulus of 149 GPa. Each 1% of volume changes a by 0.33% and c by 0.33%.", "The integral of the spin density's size, which is 1.12 μB per atom, changes by −6.11% when squeezed and by +5.82% when stretched, so d ln m/d ln V is 2.98. The net moment changes by +0.006 and −0.001 μB per formula unit."]}, "run_times": {"this_property": ["r²SCAN relaxation in a fixed cell, 5 runs (6 atoms, 1,152 k-points, spin-polarised): from 10 s (2 steps) to 28 s (3 steps) on 16 vCPUs, summing to 96 s."]}}